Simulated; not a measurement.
{"formula": "Li2Ac3OsO9", "space_group": "P-3m1", "property": "a calculation that gave no result", "of": {"calculation": "magnetocrystalline anisotropy", "settings": {"functional": "r2SCAN", "self-consistent": false}}, "method": {"name": "magnetocrystalline anisotropy, for the crystal as relaxed in r²SCAN", "program": "dft"}, "notes": ["The remaining notes are on the crystal's structure and ground state.", "Without a U, r²SCAN can turn an insulating oxide or halide with moments into a metal.", "The magnetic orders were compared without spin–orbit coupling, which is strong on Os, and can change which is lowest.", "r²SCAN can give a metal moments that are too large, or that the real one lacks, and can choose the wrong order."], "caution": "The crystal's structure or ground state is in some doubt; see the notes after the results.", "structure": {"cell": {"a": 5.61, "c": 6.922}, "sites": [["Li", "2d", "1/3", "2/3", 0.166], ["Ac", "1a", 0, 0, 0], ["Ac", "2d", "1/3", "2/3", 0.7288], ["Os", "1b", 0, 0, 0.5], ["O", "3e", 0.5, 0, 0], ["O", "6i", 0.157, 0.843, 0.3404]], "relaxed_in": "r²SCAN", "starting_structure": "a calculated one from the Alexandria database"}, "ground_state": {"method": "r²SCAN", "program": "dft", "energy_above_hull_meV_per_atom": 47, "magnetic_order": "ferromagnetic"}, "notes_on_the_results": {"notes": ["The anisotropy is not settled, since the spins' response to spin–orbit coupling could not be solved.", "The remaining notes are on the crystal's structure and ground state.", "The Os ions lie on a symmetry axis and, by a rough count from the net moment, may have their d level partly filled. Uniform strains that split it led to no clearly lower state, but no run started from a Jahn–Teller distortion that alternates from ion to ion. So r²SCAN could have missed a gap that needs such a distortion, or an order of the orbitals or charges."]}, "run_times": {"this_calculation": ["r²SCAN single point with force-theorem magnetic anisotropy, stopped by an error (15 atoms, 288 k-points, spin-polarised): 59 s on 16 vCPUs (Intel Xeon)."]}}